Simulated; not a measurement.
{"series": "surface segregation, as the dopant changes (its sublattice: C sites; crystal: 3C-SiC; face: (001)-2×1; cover: H)", "what_changes": "the dopant", "about": "These values are gathered from the members' own records, and the series may have further members that aren't given here. A pair of members is compared in the methods that have both. The methods disagree on it if two put it in opposite orders, each by more than any stated margin, and it's otherwise too close to tell if one is within that margin. Signs are counted likewise. A percentage is null where the mean size is within the margin. Agreement between methods doesn't show that they're right.", "quantities": [{"quantity": "the segregation energy from a deep layer to the lowest site in the outermost layer of the atoms that it replaces, with any cover left in place, in eV", "methods_and_checks": ["Plane-wave PAW DFT on slabs in the DFT code, with no zero-point terms. The structures were relaxed with r²SCAN+rVV10, and any other method is a single point on those. This sort of step missed our check against measurements. Against 6 measured segregation enthalpies on Si(001) and Ge(001), r²SCAN+rVV10 was off by 0.29 eV on average (53% of their mean size), and too low in 4. On the same structures the error was 0.30 eV (53%) in HSE06-D3(BJ), 0.26 eV (47%) in rev-vdW-DF2, 0.28 eV (51%) in RPBE. Of 9 differences over 0.3 eV between those cases, r²SCAN+rVV10 had the right sign in 8, and was off by 0.39 eV (72%) on average. The references are all one laboratory's, from growth that may not have reached equilibrium, and no compound was checked. RPBE has no dispersion term, so can put a state that dispersion binds, as it does a large adsorbed molecule, far too high. The methods' agreement is therefore also counted without it. "], "members": [{"member": "B", "r²SCAN+rVV10": -0.63, "HSE06-D3(BJ)": -0.68, "rev-vdW-DF2": -0.54, "RPBE": -0.51}, {"member": "N", "note": "The program warned of one of its states in HSE06-D3(BJ).", "r²SCAN+rVV10": 0.14, "HSE06-D3(BJ)": 0.13, "rev-vdW-DF2": 0.15, "RPBE": 0.17}, {"member": "O", "note": "Its own record lists a doubt.", "r²SCAN+rVV10": -0.86, "HSE06-D3(BJ)": -0.94, "rev-vdW-DF2": -0.67, "RPBE": -0.58}, {"member": "P", "note": "The program warned of one of its states in HSE06-D3(BJ).", "r²SCAN+rVV10": -0.76, "HSE06-D3(BJ)": -0.67, "rev-vdW-DF2": -0.68, "RPBE": -0.64}, {"member": "S", "note": "The program warned of one of its states in HSE06-D3(BJ).", "r²SCAN+rVV10": -0.41, "HSE06-D3(BJ)": -0.34, "rev-vdW-DF2": -0.26, "RPBE": -0.22}], "agreement": {"margin": 0.03, "all methods but RPBE": {"on_each_member's_sign": {"agree": 5, "disagree": 0}, "on_each_pair's_order": {"agree": 8, "disagree": 0, "too_close_to_tell": 2}}, "all methods": {"on_each_member's_sign": {"agree": 5, "disagree": 0}, "on_each_pair's_order": {"agree": 8, "disagree": 1, "too_close_to_tell": 1}}, "HSE06-D3(BJ) against r²SCAN+rVV10": {"on_each_member's_sign": {"agree": 5, "disagree": 0}, "on_each_pair's_order": {"agree": 9, "disagree": 0, "too_close_to_tell": 1}, "mean_difference": 0.004, "mean_absolute_difference_as_percent_of_the_mean_size": 10.7, "mean_absolute_difference_in_changes_between_members_as_percent_of_their_mean_size": 19.6}, "rev-vdW-DF2 against r²SCAN+rVV10": {"on_each_member's_sign": {"agree": 5, "disagree": 0}, "on_each_pair's_order": {"agree": 9, "disagree": 0, "too_close_to_tell": 1}, "mean_difference": 0.104, "mean_absolute_difference_as_percent_of_the_mean_size": 18.6, "mean_absolute_difference_in_changes_between_members_as_percent_of_their_mean_size": 18.3}, "RPBE against r²SCAN+rVV10": {"on_each_member's_sign": {"agree": 5, "disagree": 0}, "on_each_pair's_order": {"agree": 9, "disagree": 1}, "mean_difference": 0.148, "mean_absolute_difference_as_percent_of_the_mean_size": 26.4, "mean_absolute_difference_in_changes_between_members_as_percent_of_their_mean_size": 24.3}}}, {"quantity": "the segregation energy from a deep layer to the lowest site in the second outermost layer of the atoms that it replaces, with any cover left in place, in eV", "methods_and_checks": ["Plane-wave PAW DFT on slabs in the DFT code, with no zero-point terms. The structures were relaxed with r²SCAN+rVV10, and any other method is a single point on those. This sort of step missed our check against measurements. Against 6 measured segregation enthalpies on Si(001) and Ge(001), r²SCAN+rVV10 was off by 0.29 eV on average (53% of their mean size), and too low in 4. On the same structures the error was 0.30 eV (53%) in HSE06-D3(BJ), 0.26 eV (47%) in rev-vdW-DF2, 0.28 eV (51%) in RPBE. Of 9 differences over 0.3 eV between those cases, r²SCAN+rVV10 had the right sign in 8, and was off by 0.39 eV (72%) on average. The references are all one laboratory's, from growth that may not have reached equilibrium, and no compound was checked. RPBE has no dispersion term, so can put a state that dispersion binds, as it does a large adsorbed molecule, far too high. The methods' agreement is therefore also counted without it. "], "members": [{"member": "B", "r²SCAN+rVV10": -0.13, "HSE06-D3(BJ)": -0.15, "rev-vdW-DF2": -0.11, "RPBE": -0.11}, {"member": "N", "note": "The program warned of one of its states in HSE06-D3(BJ).", "r²SCAN+rVV10": 0.06, "HSE06-D3(BJ)": 0.04, "rev-vdW-DF2": 0.07, "RPBE": 0.1}, {"member": "O", "note": "Its own record lists a doubt.", "r²SCAN+rVV10": 0.05, "HSE06-D3(BJ)": 0.05, "rev-vdW-DF2": 0.09, "RPBE": 0.09}, {"member": "P", "note": "The program warned of one of its states in HSE06-D3(BJ).", "r²SCAN+rVV10": -0.22, "HSE06-D3(BJ)": -0.24, "rev-vdW-DF2": -0.18, "RPBE": -0.13}, {"member": "S", "note": "The program warned of one of its states in HSE06-D3(BJ).", "r²SCAN+rVV10": -0.11, "HSE06-D3(BJ)": -0.13, "rev-vdW-DF2": -0.06, "RPBE": 0.0}], "agreement": {"margin": 0.03, "all methods but RPBE": {"on_each_member's_sign": {"agree": 5, "disagree": 0}, "on_each_pair's_order": {"agree": 8, "disagree": 0, "too_close_to_tell": 2}}, "all methods": {"on_each_member's_sign": {"agree": 4, "disagree": 0, "too_close_to_tell": 1}, "on_each_pair's_order": {"agree": 7, "disagree": 0, "too_close_to_tell": 3}}, "HSE06-D3(BJ) against r²SCAN+rVV10": {"on_each_member's_sign": {"agree": 5, "disagree": 0}, "on_each_pair's_order": {"agree": 8, "disagree": 0, "too_close_to_tell": 2}, "mean_difference": -0.016, "mean_absolute_difference_as_percent_of_the_mean_size": 14.0, "mean_absolute_difference_in_changes_between_members_as_percent_of_their_mean_size": 5.4}, "rev-vdW-DF2 against r²SCAN+rVV10": {"on_each_member's_sign": {"agree": 5, "disagree": 0}, "on_each_pair's_order": {"agree": 8, "disagree": 0, "too_close_to_tell": 2}, "mean_difference": 0.032, "mean_absolute_difference_as_percent_of_the_mean_size": 28.1, "mean_absolute_difference_in_changes_between_members_as_percent_of_their_mean_size": 13.5}, "RPBE against r²SCAN+rVV10": {"on_each_member's_sign": {"agree": 4, "disagree": 0, "too_close_to_tell": 1}, "on_each_pair's_order": {"agree": 7, "disagree": 0, "too_close_to_tell": 3}, "mean_difference": 0.06, "mean_absolute_difference_as_percent_of_the_mean_size": 52.6, "mean_absolute_difference_in_changes_between_members_as_percent_of_their_mean_size": 31.1}}}]}